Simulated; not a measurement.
{"material": "MgAl2", "structure_type": "space group I4_1/amd", "space_group": "I4_1/amd (141)", "method": "Plane-wave PAW DFT, on a perfect, fully ordered crystal. r²SCAN, PBEsol and RPBE each relaxed it at 0 K within its space group, and searched its primitive cell for a lower electronic or magnetic state. Each keeps its own lattice. The main method is r²SCAN, whose lattice and moments any further method takes, with no such search. Spin–orbit coupling is left out unless it's named. Each film or square line is a flawless single crystal at 295 K, with the bulk's bands, and with walls that are assumed to scatter every electron diffusely. Grain boundaries, liners, surface states and confinement are left out, so the narrowest widths only show that model's limit. It's solved in the relaxation-time approximation, in which each state takes the transport time of the nearest patch of the Fermi surface in the bulk's full Boltzmann solution for scattering by phonons. A mean is over 192 evenly spread orientations, as for long grains in series.", "lab_check": "This model passed its lab check on elemental metals' films. With diffuse faces the main method differed from 16 measured rises in resistivity of thin single-crystal films, of 6 elemental metals and nearly all from one laboratory, by 39% on average (12 too low), where our limit for passing is 50%, and gave about half of the one magnet's. It differed from 12 less certain values by a factor of 1.5 on average. An earlier study of this model missed a stricter limit on more films. Lines are unchecked. No compound has a firm check.", "conventional_cell_by_method": {"r²SCAN": {"a_A": 4.1493, "c_A": 24.8787}, "PBEsol": {"a_A": 4.1569, "c_A": 24.9605}, "RPBE": {"a_A": 4.2156, "c_A": 25.3531}}, "primitive_cell_in_r²SCAN": {"vectors_A": [[-2.0747, 2.0747, 12.4393], [2.0747, -2.0747, 12.4393], [2.0747, 2.0747, -12.4393]], "fractional_sites": [["Mg", 0.4181, 0.4181, 0.0], ["Mg", 0.1681, 0.6681, 0.5], ["Mg", 0.3319, 0.8319, 0.5], ["Mg", 0.5819, 0.5819, 0.0], ["Al", 0.2504, 0.2504, 0.0], ["Al", 0.0004, 0.5004, 0.5], ["Al", 0.4996, 0.9996, 0.5], ["Al", 0.7496, 0.7496, 0.0], ["Al", 0.918, 0.918, 0.0], ["Al", 0.668, 0.168, 0.5], ["Al", 0.832, 0.332, 0.5], ["Al", 0.082, 0.082, 0.0]]}, "largest_difference_from_a_fuller_solution_on_the_Cartesian_axes_at_5_to_20_nm_percent": {"r²SCAN": 1.4, "PBEsol": 1.6, "RPBE": 1.4}, "widths_nm": [2, 3, 4, 5, 7, 10, 15, 20, 30, 50], "mean_resistivity_uohm_cm": {"r²SCAN": {"bulk": 5.71, "film": [21.6, 16.9, 14.4, 12.8, 10.9, 9.42, 8.18, 7.54, 6.89, 6.39], "line": [42.9, 30.7, 24.6, 20.8, 16.5, 13.2, 10.6, 9.35, 8.07, 7.06]}, "PBEsol": {"bulk": 5.7, "film": [21.2, 16.7, 14.2, 12.6, 10.8, 9.31, 8.1, 7.48, 6.85, 6.36], "line": [41.9, 30.0, 24.0, 20.4, 16.2, 13.0, 10.5, 9.23, 7.98, 7.01]}, "RPBE": {"bulk": 6.51, "film": [22.7, 17.9, 15.3, 13.7, 11.8, 10.2, 8.97, 8.32, 7.68, 7.18], "line": [43.8, 31.6, 25.4, 21.6, 17.3, 14.0, 11.4, 10.1, 8.83, 7.84]}}, "least_and_most_of_the_orientations_tried_in_r²SCAN_uohm_cm": {"film": {"5 nm": [10.7, 15.7], "10 nm": [8.36, 11.1], "20 nm": [6.93, 8.67]}, "line": {"5 nm": [18.6, 25.1], "10 nm": [12.0, 15.6], "20 nm": [8.61, 10.8]}}, "by_top_face_in_r²SCAN_uohm_cm": {"(001), with the current along [100]": {"film": {"5 nm": 10.7, "10 nm": 8.36, "20 nm": 6.94}, "line": {"5 nm": 18.7, "10 nm": 12.1, "20 nm": 8.62}}, "(001), with the current at right angles to [100]": {"film": {"5 nm": 10.7, "10 nm": 8.36, "20 nm": 6.94}, "line": {"5 nm": 18.7, "10 nm": 12.0, "20 nm": 8.61}}, "(100), with the current along [010]": {"film": {"5 nm": 11.4, "10 nm": 8.49, "20 nm": 6.93}, "line": {"5 nm": 18.7, "10 nm": 12.1, "20 nm": 8.62}}, "(100), with the current at right angles to [010]": {"film": {"5 nm": 14.4, "10 nm": 10.5, "20 nm": 8.45}, "line": {"5 nm": 25.1, "10 nm": 15.6, "20 nm": 10.8}}, "(110), with the current along [1-10]": {"film": {"5 nm": 13.1, "10 nm": 9.42, "20 nm": 7.36}, "line": {"5 nm": 18.9, "10 nm": 12.3, "20 nm": 8.78}}, "(110), with the current at right angles to [1-10]": {"film": {"5 nm": 15.4, "10 nm": 11.1, "20 nm": 8.67}, "line": {"5 nm": 25.1, "10 nm": 15.6, "20 nm": 10.8}}, "(101), with the current along [010]": {"film": {"5 nm": 11.3, "10 nm": 8.48, "20 nm": 6.93}, "line": {"5 nm": 18.8, "10 nm": 12.1, "20 nm": 8.64}}, "(101), with the current at right angles to [010]": {"film": {"5 nm": 14.0, "10 nm": 10.4, "20 nm": 8.38}, "line": {"5 nm": 24.7, "10 nm": 15.4, "20 nm": 10.7}}, "(111), with the current along [1-10]": {"film": {"5 nm": 13.2, "10 nm": 9.43, "20 nm": 7.36}, "line": {"5 nm": 18.9, "10 nm": 12.3, "20 nm": 8.8}}, "(111), with the current at right angles to [1-10]": {"film": {"5 nm": 15.7, "10 nm": 11.1, "20 nm": 8.65}, "line": {"5 nm": 24.9, "10 nm": 15.5, "20 nm": 10.8}}}, "mean_resistivity_of_a_10_nm_line": {"range_across_methods_as_percent_of_their_mean": 7.4, "over_copper's_in_the_same_functional": {"r²SCAN": 1.63, "PBEsol": 1.62, "RPBE": 1.61}}, "mean_resistivity_of_a_5_nm_line": {"range_across_methods_as_percent_of_their_mean": 5.9, "over_copper's_in_the_same_functional": {"r²SCAN": 1.44, "PBEsol": 1.42, "RPBE": 1.4}}, "run_times": ["r²SCAN relaxation of the crystal, with a search for lower electronic states, in the DFT code (12 atoms): 609 s on 32 vCPUs (AMD EPYC 9755).", "relaxation of the crystal, with no result as it ran out of memory: 480 s on 32 vCPUs (Intel Xeon).", "PBEsol relaxation of the crystal, with a search for lower electronic states, in the DFT code (12 atoms): 49 s on one H100.", "RPBE relaxation of the crystal, with a search for lower electronic states, in the DFT code (12 atoms): 1,068 s on 32 vCPUs (Intel Xeon).", "r²SCAN phonons and phonon-limited resistivity, in the DFT code (12 atoms): 6,916 s on 32 vCPUs (AMD EPYC).", "PBEsol phonons and phonon-limited resistivity, in the DFT code (12 atoms): 10,784 s on 32 vCPUs (AMD EPYC 9755).", "RPBE phonons and phonon-limited resistivity, in the DFT code (12 atoms): 6,732 s on 32 vCPUs (Intel Xeon)."]}